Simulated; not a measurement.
{"formula": "Na2TlCeBr6", "space_group": "R3", "property": "magnetic ground state among collinear orders", "method": {"name": "r²SCAN+U (U = 1 eV on Ce)", "program": "dft", "known_error": "On oxides and halides of Ce and uranium we have tested it on only two measured magnets, which are too few to give its error."}, "notes": ["The moments are spins alone, and a site's is that within a sphere whose radius is about 0.4 of its atom's shortest bond.", "The values with spin–orbit coupling rest on a further run, with no atom moved and the spins started along c. All the others leave it out. A small change in Ce's spin doesn't show that the coupling matters little.", "The electrons with a U may settle in several states, and this is the lowest that a search found in this cell. The moment on Ce is the spin alone, without the orbital moment, which opposes the spin and is usually larger.", "In our tests on UO₂, CeO₂ and CeF₃, the gap in r²SCAN+U was about 1 to 3 eV too narrow (against the measured gaps in Chen and Kaltsoyannis, J. Phys. Chem. C 126, 11426, 2022; Lukens et al., Chemical Science, 2023; and Itoh et al., Journal of Luminescence, 2009)."], "caution": "Some of these results are doubtful; see the notes after them.", "values": {"magnetic_order": "ferromagnetic", "kind_of_order_is_decided_in_this_method": false, "net_moment_μB_per_formula_unit": 1.0, "magnetisation_T": 0.034, "site_moments_μB": {"Ce": 1.01}, "with_spin_orbit": {"sizes_of_spin_moments_μB": {"Ce": 1.0}, "net_spin_moment_μB_per_formula_unit": 0.99}, "without_it_on_the_same_k_points": {"sizes_of_spin_moments_μB": {"Ce": 1.01}, "net_spin_moment_μB_per_formula_unit": 1.0}}, "structure": {"cell": {"a": 7.614, "c": 20.669}, "sites": [["Na", "3a", 0, 0, 0], ["Na", "3a", 0, 0, 0.4874], ["Tl", "3a", 0, 0, 0.1991], ["Ce", "3a", 0, 0, 0.6818], ["Br", "9b", 0.0109, 0.3412, 0.7513], ["Br", "9b", 0.0177, 0.6123, 0.2558]], "relaxed_in": "r²SCAN+U (U = 1 eV on Ce)", "starting_structure": "a calculated one from the Alexandria database"}, "ground_state": {"method": "r²SCAN+U", "program": "dft", "energy_above_hull_meV_per_atom": 33}, "notes_on_the_results": {"notes": ["The magnetic order is undecided, since the lowest states are too close to rank with confidence. One of them has opposed spins and no net moment, and the values are for another. The spins lie 7.6 Å or more apart and hardly couple, so they would be paramagnetic at all but the lowest temperatures.", "This is the lowest state found from five collinear starts. With the full k-points, and relaxed only where that promised a gain, the best other state, in which the share of Ce–Ce pairs that are opposed is none at 7.61 Å and all at 8.17 Å, lies within 0.1 meV per Ce of it."]}}